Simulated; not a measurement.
{"formula": "Ti4O7", "space_group": "C2/m", "property": "effective masses", "method": {"name": "r²SCAN+U without spin–orbit coupling or phonons, as the bare bands' conductivity masses, averaged over each edge's carriers at 300 K", "program": "The DFT code and BoltzTraP2 26.3.1"}, "notes": ["A carrier's mass is the harmonic mean over directions.", "The distance to the next band is the least at one k-point, among the states within 0.1 eV of the edge.", "The moments are held in their order, which a real crystal may have lost at 300 K. Another order, even of nearly the same energy, can halve or double a heavy mass.", "These masses can depend strongly on the U, and with the same U two codes differed by a quarter in one of our tests. Real carriers in such a crystal may hop as small polarons, which are left out.", "Coordinates of k are in the reciprocal axes of the conventional cell.", "The remaining notes are on the crystal's structure and ground state.", "r²SCAN+U can choose the wrong magnetic order, or give one to a crystal that really has none.", "A U can give moments to a compound with one d electron that really has none, as it does the metal SrVO₃, and VO₂, whose ions really pair."], "caution": "Some of these results are doubtful; see the notes after them.", "structure": {"cell": {"a": 6.264, "b": 8.854, "c": 5.105, "beta": 99.63}, "sites": [["Ti", "4g", 0, 0.313, 0], ["Ti", "4i", 0.2576, 0, 0.392], ["O", "2c", 0, 0, 0.5], ["O", "4i", 0.4313, 0, 0.7355], ["O", "8j", 0.2308, 0.1732, 0.1913]], "relaxed_in": "r²SCAN+U (U = 1.4 eV on Ti)", "starting_structure": "a calculated one from the Alexandria database"}, "values": {"electron_mass_mₑ": 3.3, "electron_masses_by_direction_mₑ": {"at 3° from the normal to the bc plane": 1.9, "at 3° from c": 4.0, "along b": 7.4}, "electron_density_of_states_mass_mₑ": 3.4, "effective_density_of_conduction_states_at_300_K_per_cm3": 1.6e+20, "conduction_bottom_at": "zone-boundary point k = (0, 0, 0.5)", "distance_to_the_next_conduction_band_of_its_spin_eV": 0.11, "hole_mass_mₑ": 7.2, "hole_masses_by_direction_mₑ": {"at 10° from [101]": 3.3, "along b": 12, "at 2° from [10−1]": 32}, "hole_density_of_states_mass_mₑ": 14, "effective_density_of_valence_states_at_300_K_per_cm3": 1.3e+21, "valence_top_at": "near k = (0.6, 0.04, −0.2)", "distance_to_the_next_valence_band_of_its_spin_eV": 2.83}, "ground_state": {"method": "r²SCAN+U", "program": "dft", "energy_above_hull_meV_per_atom": 43, "magnetic_order": "antiferromagnetic"}, "notes_on_the_results": {"notes": ["The remaining notes are on the crystal's structure and ground state.", "Another structure of this formula, one from the Materials Project in space group P1, lies 39 meV per atom below the crystal."], "on_the_method": {"known_error": "We have no test on magnets or on bands as narrow as its electrons' and holes', whose masses depend strongly on the functional and the U, and whose real carriers often hop as small polarons."}}, "run_times": {"this_property": ["r²SCAN+U single point with band energies, 6 runs (11 atoms, 288 k-points, spin-polarised): from 14 s (bands at 1 k-point) to 42 s (bands at 292 k-points) on 16 vCPUs (AMD EPYC), summing to 2.7 min.", "BoltzTraP2, band interpolation and Boltzmann transport (11 atoms, 10 bands, 395 irreducible k-points): 13 s on 4 vCPUs (AMD EPYC).", "Together these used 44 vCPU-minutes."]}}